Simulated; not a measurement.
{"formula": "Au12Zn3Al", "space_group": "P4/mmm", "property": "optical response and colour of a metal", "method": {"name": "r²SCAN", "program": "dft", "known_error": "In our tests on 21 metals, its reflectance near 633 nm missed the measured one by 4 percentage points in the median, but by 19 to 28 in copper, TiN and AuAl₂, and in an earlier test by 38 in VN."}, "notes": ["The spectrum is that of independent particles, without local fields or spin–orbit coupling. The free electrons' damping isn't calculated, but taken as 0.1 eV. The transitions between bands are smeared by 0.1 eV, and their lifetimes, which would smooth peaks and dips, are left out.", "A reflectance is a flat surface's at normal incidence, and the colour is that of its mirror reflection in daylight. They and ε are means over polarisations. The film is free-standing and has that mean ε, and the sunlight is AM1.5G. The sphere is far smaller than the wavelength, and a value for a range is a mean over photon energy.", "r²SCAN puts the filled d bands of Au too high, so any transitions from them begin too low, in a true metal by some tenths of an eV.", "The lowest plasmon is taken as the first energy at which ε₁ rises through zero with an ε₂ under 2, or under 5 if that zero is sharp."], "values": {"unscreened_plasma_energy_of_free_electrons_eV": 7.5, "least_unscreened_plasma_energy_over_polarisations_eV": 7.11, "polarisation_of_plasmon_and_onset": "none, as they are those of the mean ε", "lowest_plasmon_eV": null, "interband_onset_eV": null, "reflectance_percent": {"450 nm": 52, "550 nm": 54, "633 nm": 68, "650 nm": 73}, "permittivity_at_633_nm": {"ε1": -8.1, "ε2": 6.8}, "interband_ε2": {"0.5 eV": 53, "0.75 eV": 26, "1 eV": 13, "1.25 eV": 7.2, "1.5 eV": 4.7, "2 eV": 6.6, "3 eV": 9.7, "5 eV": 5.0}, "plasmonic_quality_−ε1/ε2_at_633_nm": 1.2, "colour_CIELAB": {"L*": 80, "a*": 7, "b*": 4, "C*": 8}, "sunlight_absorbed_by_an_opaque_piece_percent": 23, "daylight_through_a_10_nm_film_percent": 41, "width_of_hyperbolic_range_eV": 0.0, "absorption_of_a_small_sphere_in_water_um2_per_um3": {"400 to 700 nm": 25, "700 to 1350 nm": 1.7}, "mean_interband_ε2_from_800_to_2500_nm": 17}, "structure": {"cell": {"a": 4.08, "c": 16.05}, "sites": [["Au", "1a", 0, 0, 0], ["Au", "1b", 0, 0, 0.5], ["Au", "2g", 0, 0, 0.2497], ["Au", "4i", 0, 0.5, 0.1247], ["Au", "4i", 0, 0.5, 0.3756], ["Zn", "1c", 0.5, 0.5, 0], ["Zn", "2h", 0.5, 0.5, 0.2491], ["Al", "1d", 0.5, 0.5, 0.5]], "relaxed_in": "r²SCAN", "starting_structure": "a calculated one from the Alexandria database"}, "ground_state": {"method": "r²SCAN", "program": "dft", "energy_above_hull_meV_per_atom": 43, "magnetic_order": "none"}, "notes_on_the_results": {"notes": ["The free electrons' plasma energy is 7.50 eV (7.7 across c and 7.1 along c). The mean ε₁ first rises through zero at 5.62 eV, but with an ε₂ of 4.5 that is too damped to count as a plasmon. With such a loss a zero counts only if its width is under a fifth of its energy, and this one's width is 5.39 eV. The mean ε has no plasmon up to 23 eV.", "Up to 8 eV, the mean ε₂ of the transitions between bands has a local peak of 10 at 2.6 eV. It is already over 1 at 0.3 eV, the lowest energy that is looked at, so no onset is given.", "The absorption of a small sphere of it in water has no strong, clear peak between 0.5 and 5 eV, but rises to 78 μm² per μm³ by 5 eV. The sphere's plasmon needs ε₁ near −3.5 and a small ε₂.", "From 7.32 eV to 7.43 eV, ε₁ is negative for one polarisation and positive for another, and that is the widest of several such stretches. But to count as hyperbolic it has to be larger in size than ε₂ in both, and no such range is 0.05 eV wide. Within that stretch it comes nearest at 7.39 eV, where ε is −0.05 + 4.4i across c and 0.06 + 4.5i along c."]}, "run_times": {"this_property": ["r²SCAN single point with independent-particle optics (16 atoms, 256 k-points, 128-point k-mesh for the optics, 219 bands, k·p interpolation between the k-points): 4.0 min on 4 vCPUs (Intel Xeon)."]}}